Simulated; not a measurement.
{"formula": "InPO4·H2O", "space_group": "P-1", "property": "Seebeck coefficient against doping and temperature", "of": {"carriers": "holes"}, "method": {"name": "Boltzmann equation at a constant relaxation time, on r²SCAN's bands with spin–orbit coupling", "program": "The DFT code and BoltzTraP2 26.3.1", "known_error": "In our only tests with gaps over 1 eV in r²SCAN, on three oxides and TiCoSb, whose gaps reach 2.2 eV, it fell short of all 14 measured coefficients, typically by a third."}, "notes": ["BoltzTraP2 interpolated the bands from 298 k-points that symmetry leaves distinct, and misses further points near the edges by about 1 meV.", "Each mass is that of one parabolic band with as many holes and the same conductivity or Seebeck coefficient.", "The values without an axis are for grains of all orientations side by side. In so low a symmetry the axes are the conductivity's principal ones, which are found anew at each doping and temperature.", "While one sign of carrier conducts, the coefficient depends on how the relaxation time changes with energy, and not on its length. The second set of values has scattering in proportion to the density of states, which in doped crystals missed measurements by more, nearly always falling short, and sometimes had the wrong sign.", "Doping only moves the Fermi level in the static crystal's bands, which is crude at 10²¹ per cm³. Phonon drag and polarons are left out, and whether the crystal can be so doped or so heated isn't calculated.", "The remaining notes are on the crystal's structure and ground state.", "The gap in r²SCAN is typically 20 to 30% too narrow, by our tests."], "caution": "Some of these results are doubtful; see the notes after them.", "values": {"net_doping_per_cm3": [1e+18, 1e+19, 1e+20, 1e+21], "seebeck_coefficient_microvolt_per_K": {"300 K": [736, 538, 342, 155], "600 K": [799, 600, 402, 204], "900 K": [835, 637, 439, 241]}, "seebeck_coefficient_with_scattering_by_density_of_states_microvolt_per_K": {"300 K": [652, 454, 260, 96], "600 K": [753, 555, 357, 166], "900 K": [803, 604, 406, 211]}, "seebeck_coefficient_by_axis_microvolt_per_K": {"best conducting": {"300 K": [742, 544, 348, 158], "600 K": [799, 601, 402, 204], "900 K": [834, 635, 437, 239]}, "second": {"300 K": [723, 525, 329, 143], "600 K": [792, 593, 395, 198], "900 K": [831, 632, 434, 236]}, "third": {"300 K": [745, 547, 353, 181], "600 K": [817, 618, 420, 222], "900 K": [855, 656, 458, 260]}}, "conductivity_over_relaxation_time_1e18_per_ohm_m_s": {"300 K": [0.0048, 0.048, 0.47, 4.1], "600 K": [0.003, 0.03, 0.3, 2.7], "900 K": [0.0021, 0.021, 0.21, 1.9]}, "conductivity_over_relaxation_time_by_axis_1e18_per_ohm_m_s": {"best conducting": {"300 K": [0.0079, 0.079, 0.78, 7.1], "600 K": [0.0051, 0.051, 0.5, 4.6], "900 K": [0.0035, 0.035, 0.35, 3.3]}, "second": {"300 K": [0.005, 0.05, 0.49, 4.1], "600 K": [0.0029, 0.029, 0.28, 2.5], "900 K": [0.002, 0.019, 0.19, 1.8]}, "third": {"300 K": [0.0014, 0.014, 0.14, 1.3], "600 K": [0.001, 0.01, 0.1, 0.96], "900 K": [0.00078, 0.0078, 0.077, 0.73]}}, "fermi_level_below_the_valence_band_top_eV": {"300 K": [-0.16, -0.1, -0.04, 0.04], "600 K": [-0.38, -0.26, -0.14, -0.01], "900 K": [-0.62, -0.44, -0.26, -0.08]}, "conductivity_mass_in_electron_masses": {"300 K": [5.9, 5.9, 6.0, 6.8], "600 K": [9.4, 9.4, 9.5, 10], "900 K": [14, 14, 14, 15]}, "seebeck_mass_in_electron_masses": {"300 K": [6.5, 6.5, 6.6, 6.4], "600 K": [5.3, 5.3, 5.3, 5.0], "900 K": [4.7, 4.7, 4.7, 4.5]}, "highest_power_factor_over_relaxation_time_1e10_W_per_m_K2_s": {"300 K": 10, "600 K": 11, "900 K": 11}, "doping_at_that_power_factor_per_cm3": {"300 K": 8e+20, "600 K": 1e+21, "900 K": 1e+21}, "seebeck_coefficient_at_that_power_factor_microvolt_per_K": {"300 K": 173, "600 K": 204, "900 K": 241}, "gap_of_these_bands_eV": 4.35}, "structure": {"cell": {"a": 5.453, "b": 5.531, "c": 6.563, "alpha": 97.44, "beta": 94.6, "gamma": 107.34}, "sites": [["In", "2i", 0.1404, 0.232, 0.2204], ["H", "2i", 0.4072, 0.8532, 0.2537], ["H", "2i", 0.4161, 0.8735, 0.7868], ["P", "2i", 0.2316, 0.3762, 0.7447], ["O", "2i", 0.0839, 0.271, 0.5307], ["O", "2i", 0.1392, 0.1604, 0.8816], ["O", "2i", 0.1714, 0.618, 0.8413], ["O", "2i", 0.4232, 0.0365, 0.2651], ["O", "2i", 0.4733, 0.5645, 0.2507]], "relaxed_in": "r²SCAN", "starting_structure": "a measured one from the Crystallography Open Database"}, "ground_state": {"method": "r²SCAN", "program": "dft", "energy_above_hull_meV_per_atom": 0, "magnetic_order": "none"}, "notes_on_the_results": {"notes": ["The holes are so heavy that they may hop rather than move in bands, which the calculation assumes.", "The bands have a gap of 4.35 eV, against a gap of 4.34 eV without spin–orbit coupling.", "Within 0.3 eV of their top, the valence bands have maxima at the zone-boundary point k = (0.5, 0, −0.5) (one valley), at a point near k = (−0.58, 0.21, 0.22) (2 valleys, 0.20 eV lower), at the zone-boundary point k = (0.5, 0, 0) (one valley, 0.28 eV lower) and at the zone-boundary point k = (0.5, 0, −0.5) (one valley, 0.28 eV lower). Here k is in the reciprocal axes of the conventional cell. Valleys with a barrier of under 15 meV between them count as one.", "The highest power factor is sought among the dopings of 10¹⁷ to 10²¹ per cm³ that give the coefficient the carriers' own sign, and leave the Fermi level within 0.5 eV of the gap. At 600 and 900 K it is still rising at one of those limits."]}, "run_times": {"this_property": ["r²SCAN+SOC single point with band energies, 3 runs (18 atoms, 60 k-points): from 29 s (bands at 80 k-points) to 35 s (bands at 148 k-points) on 16 vCPUs (Intel Xeon), summing to 96 s.", "BoltzTraP2, band interpolation and Boltzmann transport (18 atoms, 8 bands, 298 irreducible k-points): 6 s on 4 vCPUs (AMD EPYC).", "BoltzTraP2, band interpolation and search for valleys (18 atoms, 8 bands, 298 irreducible k-points): 3 s on 4 vCPUs (AMD EPYC).", "Together these used 26 vCPU-minutes."]}}